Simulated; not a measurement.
{"formula": "KLi3Fe(C2O4)3", "space_group": "C2/c", "property": "band gap", "method": {"name": "HSE06, without phonons or spin–orbit coupling", "program": "dft", "known_error": "In our tests on 44 magnetic insulators of 3d metals, HSE06 missed the measured gap, mostly an edge of absorption, by 0.7 eV on average, and was usually too wide."}, "notes": ["Excitations within a partly filled d shell can absorb light far below this gap.", "The remaining notes are on the crystal's structure and ground state.", "The crystal's structure is within 0.1 Å of space group R-3c.", "r²SCAN+U can choose the wrong magnetic order, or give one to a crystal that really has none.", "With a U, an order of the d orbitals can distort a crystal far more than it really does."], "caution": "The crystal's structure or ground state is in some doubt; see the notes after the results.", "structure": {"cell": {"a": 11.989, "b": 11.358, "c": 8.3, "beta": 94.59}, "sites": [["K", "4c", 0.25, 0.25, 0], ["Li", "4e", 0, 0.7216, 0.25], ["Li", "8f", 0.2342, 0.0144, 0.719], ["Fe", "4e", 0, 0.2506, 0.25], ["C", "8f", 0.0645, 0.4951, 0.2568], ["C", "8f", 0.0918, 0.1628, 0.5577], ["C", "8f", 0.1501, 0.0927, 0.4292], ["O", "8f", 0.0129, 0.2307, 0.5074], ["O", "8f", 0.1118, 0.3958, 0.2484], ["O", "8f", 0.1142, 0.4091, 0.7749], ["O", "8f", 0.1253, 0.1486, 0.7024], ["O", "8f", 0.1295, 0.1234, 0.283], ["O", "8f", 0.2137, 0.0107, 0.4755]], "relaxed_in": "r²SCAN+U (U = 2.5 eV on Fe)", "starting_structure": "a calculated one from the Materials Cloud three-dimensional crystals database, as copied in the data set Massive Atomic Diversity"}, "values": {"band_gap_eV": 2.77, "gap_type": "direct", "valence_top_at": "Γ", "conduction_bottom_at": "Γ", "least_direct_gap_eV": 2.77, "sizes_of_the_largest_moments_within_atomic_spheres_μB": {"Fe": 3.51}}, "ground_state": {"method": "r²SCAN+U", "program": "dft", "energy_above_hull_meV_per_atom": 61, "band_gap_eV": 2.13, "magnetic_order": "ferromagnetic", "kind_of_order_is_decided_in_this_method": false}, "notes_on_the_results": {"notes": ["Both edges belong to the minority spin.", "The remaining notes are on the crystal's structure and ground state.", "The crystal's relaxation began in space group R-3c with 46 atoms in the primitive cell, and didn't keep that symmetry.", "The magnetic order is undecided, since the lowest states are too close to rank with confidence. The spins lie 7.0 Å or more apart and hardly couple, so they would be paramagnetic at all but the lowest temperatures."]}, "run_times": {"this_property": ["HSE06 single point with band energies (46 atoms, 18 k-points, bands at 4 k-points, spin-polarised): 1.9 min on 32 vCPUs (AMD EPYC)."]}}